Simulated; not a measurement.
{"formula": "GaF3", "space_group": "R-3c", "property": "the gap in a hybrid that is tuned to an exact condition in this crystal", "method": {"name": "an optimally tuned hybrid, starting from the crystal as relaxed in r²SCAN", "program": "Our DFT code; Quantum ESPRESSO 7.5 and the patched development version 8.0dev_s227 for the tuning; Wannier90 4.0.3", "run_in": "an optimally tuned hybrid with spin–orbit coupling", "in_general": "It is a PBE-based variant of Wing et al.'s hybrid (arXiv:2012.03278). Exact exchange has a share 1/ε∞ at long range. At short range it is tuned until removing an electron from a valence Wannier function costs its level's depth. Elements beyond Ni bring spin–orbit coupling. On 16 simple solids' measured cells, ours missed measured gaps by 0.13 eV on average, 0.4 at worst, allowing for omitted zero-point motion. Quantum ESPRESSO gives the energies, Wannier90 the function, pydefect the images' term and our DFT code the bands. Our own scripts find the share and the function's level and spread, and take spin–orbit coupling and off-mesh edges from a simpler hybrid.", "caveats": ["With r²SCAN's permittivity in place of a hybrid's, this version's gaps lay 0.1 eV under the published method's on average in 16 solids, and 0.3 eV under at most."]}, "notes": ["The crystal as relaxed in r²SCAN was calculated, with no atom moved, in a hybrid based on PBE whose share of exact exchange changes smoothly with the distance between electrons, from one value to another, and is half-way at 1.3 Å. That distance, set by a range parameter of 0.2 per bohr, is held fixed. Quantum ESPRESSO and Wannier90 tuned the share, and our DFT code gave the bands.", "The share at short range was tuned on a Wannier function of the topmost isolated valence bands (9 per formula unit), the one whose mean level was highest in a first trial. Its centre is at F, and its spread is 0.59 Å².", "This is the gap of a rigid lattice. Zero-point motion narrows MgO's by 0.5 eV and LiF's by 1.2 (Miglio et al., arXiv:2011.12765; Engel et al., arXiv:2205.04265)."], "values": {"band_gap_by_the_optimally_tuned_hybrid_in_eV": 10.88, "excess_of_the_least_direct_gap_over_the_band_gap_by_the_optimally_tuned_hybrid_in_eV": 0.03, "tuned_share_of_exact_exchange_at_short_range_in_%": 41.7, "spread_of_the_Wannier_function_that_it's_tuned_on_in_Å²": 0.59}, "structure": {"cell": {"a": 4.937, "c": 13.103}, "sites": [["Ga", "6b", 0, 0, 0], ["F", "18e", 0.3807, 0, 0.25]], "relaxed_in": "r²SCAN", "starting_structure": "a measured one from the Crystallography Open Database"}, "notes_on_the_results": {"notes": ["At long range the share is 44.9%, the inverse of the electronic permittivity, which by perturbation theory in r²SCAN is 2.23, the mean of the principal values 2.22, 2.22 and 2.24.", "In exact theory, taking an electron out of the highest filled level costs just that level's depth. A solid's bands are too spread out to show whether a hybrid obeys this, so it is asked of the function. In a cell of 48 atoms, with 1.13 eV added for the hole's periodic images, taking the electron out cost 0.23 eV more than the depth at a share of 38%, and 0.02 eV less than the depth at a share of 42%. A straight line through those gives the tuned share, 41.7%. An error of a tenth in the images' term would move that by 1.8 points.", "Band gap in the tuned hybrid, with spin–orbit coupling: 10.88 eV, indirect, from the zone-boundary point k = (0, 0.5, 1) to Γ. The least direct gap is 10.91 eV, at Γ. Without the coupling the band gap is 10.89 eV. Here k is in the reciprocal axes of the conventional cell."]}, "run_times": {"this_calculation": ["Our DFT code, r²SCAN DFPT permittivity and Born charges with their ground state (8 atoms, 100 k-points): 33 s on 4 vCPUs (AMD EPYC).", "pydefect, image-charge correction: 2 s on 4 vCPUs (AMD EPYC).", "Our DFT code, PBE-based global hybrid single point with band energies (8 atoms, 4×4×4 k-mesh, bands at 2 k-points): 22 s on 16 vCPUs (Intel Xeon).", "Our DFT code, range-separated hybrid single point (8 atoms, 4×4×4 k-mesh): 9 s on 16 vCPUs (Intel Xeon).", "Our DFT code, r²SCAN+SOC single point with band energies (8 atoms, 4×4×4 k-mesh, with a search for the band edges over many further k-points): 34 s on 16 vCPUs (Intel Xeon).", "Our DFT code, PBE-based global hybrid+SOC single point with band energies (8 atoms, 4×4×4 k-mesh, bands at 1 k-point): 61 s on 16 vCPUs (Intel Xeon)."]}}